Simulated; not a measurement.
{"property": "formation energy and charge levels of a defect in a 2D semiconductor or insulator", "host": "monolayer GaS (GaSe type)", "formula": "GaS", "defect": "Sn on a site of Ga beside a vacancy on a site of S", "symbol": "Sn_Ga–v_S", "series": ["Atoms on a site of Ga, beside a vacancy on a site of S, in monolayer GaS, with what is put in changing", "Monolayers with Sn on the site of a cation beside a vacancy on the site of an anion, with the host changing"], "method": "Plane-wave PAW DFT in our DFT code, on a free-standing monolayer that repeats only in its plane, with no symmetry and no vibrations. r²SCAN+rVV10 made 72 rough relaxations in a cell of 48 sites at one k-point, from different sites, remade bonds, random moves and net spins, and from the lowest neutral shapes among 120 relaxations in a learned potential. The search had no starts from the learned potential PET-MAD. In 3,051 other cases its starts gave a neutral form over 0.1 eV (4% of a typical gap) below the other first starts' in 1.0%, and such a form of another defect in 2.4%. That test covered only neutral states. r²SCAN+rVV10 relaxed the lowest few at each charge in the main cell of 144 sites at Γ, and HSE06, which has no dispersion here, relaxed the lowest few of those, and each charge's shape at the next. r²SCAN+rVV10 also tried HSE06's lowest. rev-vdW-DF2 relaxed only r²SCAN+rVV10's lowest, or failing that HSE06's. Each of these three functionals has its own lattice, which is held. Forces were brought under 0.025 eV/Å. The charges from −2 to +2 were tried. The screened hybrid is a single point on HSE06's structure. It is r²SCAN with a share of exact exchange that follows the sheet's calculated screening, from 15% at short range to 100% at long range. Spin–orbit coupling is only in the values that name it, which are single points with any moment along the normal. Each listed charge's lowest state in the main cell was tested by our DFT code's search for lower electronic states. A charged cell is corrected to a lone defect by our own form of the dielectric-slab correction (after Komsa and others, Phys. Rev. X 4, 031044), with r²SCAN+rVV10's static polarisabilities and the far atoms' potentials.", "lab_check_and_known_error": "This kind missed its lab check for levels, sites and ionisation energies, and passed it for the type of doping. The levels were measured by tunnelling in Mo and W dichalcogenides on substrates, while these sheets are free, and are themselves uncertain by 0.1 to 0.35 eV. With spin–orbit shifts added, HSE06's one-electron levels missed 21 measured depths by 0.30 eV on average (14% of the gap, against a mark of 10%), mostly by being shallower, and ordered 87% of clearly different pairs rightly. Its charge transition levels missed 12 by 0.29 eV (15%), the screened hybrid's by 0.27 (14%), and both ordered only 55% rightly. HSE06 had the measured type of doping in 24 of 26 cases, and the site, shape or spin in 10 of 14, some of them measured on thicker crystals, and two hosts' ionisation energies missed by 3% on average. Before doubtful measurements were set aside those were 25 of 29, 10 of 15 and, for three hosts, 6%. No formation energy was checked against a measurement. In r²SCAN+rVV10, and mostly in Mo and W dichalcogenides, a cell about twice as large moved formation energies and levels by 0.02 eV on average (under 1% of the mean energy or gap), though a shallow carrier's can move by 0.2. In that functional VASP repeated 49 formation energies to 0.02 eV on average (0.7% of their mean size), and 99 levels to under 0.01 eV (0.3% of the gap). In 59 cases from across this kind, a search with three times the starts found an HSE06 state that was over 0.1 eV lower (4% of a typical gap) at 10 of 195 charges, by up to 0.85 eV, though at none in a Mo or W dichalcogenide.", "definitions": "A defect counts as named while its guests stay near their sites and no other atom leaves its own by most of a bond. Other defects of the same atoms, such as swaps, weren't searched in full. Charge transition levels are thermodynamic, between the lowest shapes and spins found at each charge, and include the weakly screened energy of charging a sheet in vacuum. Of the band gaps, only the screened hybrid's and G₀W₀'s have that energy too, so a level just beyond another method's edge (a negative depth) can be inside a free sheet's gap. The screened hybrid's depths can be a few tenths of an eV too large, as its gap is mostly wider than G₀W₀'s and lacks spin–orbit coupling. A substrate or a dielectric would narrow the gap, and make donors and acceptors shallower. A carrier spreads over the cell if its mean weight on the outer half of the atoms is over 60% of that on all. A charge that is only such a carrier isn't counted, and a method that doesn't hold a charge has no value for its levels. A defect that is positive at mid-gap acts as a donor, and one that is negative as an acceptor, while a neutral one may still be a deep trap. There two charges are given where a level lies within 0.1 eV, and a neutral defect's spread carrier counts as given up. The screening length is 2π times the in-plane polarisability. One-electron levels are Kohn–Sham eigenvalues above that method's valence band, aligned by the far atoms with no charge correction. They're among the ten bands on either side of the last filled one, less those that spread over the cell. Without spin or spin–orbit coupling each holds two electrons. HSE06's solid reservoirs have r²SCAN+rVV10's cells, which are scaled to its own minimum unless they hold layers, chains or molecules. In a limit that is rich in one of the host's elements, the monolayer sets the other's, and no further compound is considered. A method in which the monolayer is unstable against its elements has no such limits. Heights count from the bent sheet, and nearest atoms are in Å from the defect's middle, with z along the normal. Moments are Hirshfeld's. A small v is a vacancy.", "notes": ["At the charge +2, r²SCAN+rVV10 didn't hold a further hole at the defect.", "In the screened hybrid the charge -2 is stable over less than 0.15 eV, which is within the method's error."], "host_values": {"lattice_constants_Å": {"HSE06": [3.598], "r²SCAN+rVV10": [3.577], "rev-vdW-DF2": [3.61]}, "bonds_in_HSE06_Å": {"Ga–S": [2.33], "Ga–Ga": [2.46]}, "band_gap_eV": {"HSE06": 3.24, "screened hybrid": 4.29, "r²SCAN+rVV10": 2.81, "rev-vdW-DF2": 2.43, "r²SCAN+rVV10 with spin–orbit coupling": 2.8, "G₀W₀ from r²SCAN, on HSE06's structure": 4.25}, "valence_band_from_the_vacuum_eV": {"HSE06": -6.78, "screened hybrid": -7.34, "r²SCAN+rVV10": -6.49, "rev-vdW-DF2": -6.45, "r²SCAN+rVV10 with spin–orbit coupling": -6.49}, "static_screening_length_in_r²SCAN+rVV10_Å": 32.8, "carriers_trapped_by_the_perfect_sheet": {"about": "In the same cells and methods, the sheet with no defect was searched for a pair of holes or of electrons that traps itself, from joined atoms and broken bonds, and in HSE06 for a single carrier, from a few distortions. A positive depth means that they are lower trapped than in the band, and a negative one that the state is metastable. No barrier to trapping was calculated, and none of this was checked against a measurement.", "states": [{"carriers": "two electrons", "structure_in_HSE06": "Of the host's atoms, these have drawn together: Ga–Ga from 4.36 to 2.71 Å. Of the host's atoms, these have drawn apart: Ga–S from 2.33 to 3.26 Å and Ga–S from 2.33 to 3.27 Å.", "transition": "(0/-2)", "below_the_conduction_band_eV": {"HSE06": -0.64, "screened hybrid": -0.13, "r²SCAN+rVV10": -0.77}}, {"carriers": "a hole", "structure_in_HSE06": "No bond is made or broken. The largest moment is 0.12 μB, on Ga.", "transition": "(+1/0)", "above_the_valence_band_eV": {"HSE06": -0.27, "screened hybrid": 0.25}}, {"carriers": "two holes", "structure_in_HSE06": "Of the host's atoms, these have drawn apart: Ga–Ga from 2.46 to 4.32 Å.", "transition": "(+2/0)", "above_the_valence_band_eV": {"HSE06": -0.43, "screened hybrid": 0.01, "r²SCAN+rVV10": -0.83}}]}, "formation_energy_eV_per_formula_unit": {"HSE06": -1.55, "r²SCAN+rVV10": -1.46, "rev-vdW-DF2": -1.28}}, "formation_energy_when_neutral_eV": {"from α-Sn, solid Ga (Cmce) and α-S": {"HSE06": 3.66, "r²SCAN+rVV10": 3.55, "rev-vdW-DF2": 3.17}, "on the two limits": "They are lower bounds, since a guest's own compounds with the host's elements may form first, which can raise them by several eV.", "Ga-rich, with Sn from α-Sn": {"HSE06": 2.11, "r²SCAN+rVV10": 2.09, "rev-vdW-DF2": 1.89}, "S-rich, with Sn from α-Sn": {"HSE06": 2.11, "r²SCAN+rVV10": 2.09, "rev-vdW-DF2": 1.89}}, "energy_to_part_it_into_its_two_neutral_defects_eV": {"HSE06": 1.52, "r²SCAN+rVV10": 1.52, "rev-vdW-DF2": 1.28}, "charge_with_the_Fermi_level_at_mid_gap": {"HSE06": "0", "screened hybrid": "0", "r²SCAN+rVV10": "0", "rev-vdW-DF2": "0"}, "charges_stable_within_the_gap": {"HSE06": [1, 0, -1], "screened hybrid": [1, 0, -1, -2]}, "charge_transition_levels": [{"transition": "(+1/0)", "from_the_vacuum_eV": {"HSE06": -5.45, "screened hybrid": -5.56, "r²SCAN+rVV10": -5.53, "rev-vdW-DF2": -5.56, "r²SCAN+rVV10 with spin–orbit coupling": -5.53}, "above_the_valence_band_eV": {"HSE06": 1.33, "screened hybrid": 1.78, "r²SCAN+rVV10": 0.96, "rev-vdW-DF2": 0.88, "r²SCAN+rVV10 with spin–orbit coupling": 0.96}, "below_the_conduction_band_eV": {"HSE06": 1.91, "screened hybrid": 2.51, "r²SCAN+rVV10": 1.84, "rev-vdW-DF2": 1.55, "r²SCAN+rVV10 with spin–orbit coupling": 1.85}}, {"transition": "(0/-1)", "from_the_vacuum_eV": {"HSE06": -4.66, "screened hybrid": -4.71, "r²SCAN+rVV10": -4.65, "rev-vdW-DF2": -4.81, "r²SCAN+rVV10 with spin–orbit coupling": -4.65}, "above_the_valence_band_eV": {"HSE06": 2.11, "screened hybrid": 2.63, "r²SCAN+rVV10": 1.85, "rev-vdW-DF2": 1.64, "r²SCAN+rVV10 with spin–orbit coupling": 1.84}, "below_the_conduction_band_eV": {"HSE06": 1.12, "screened hybrid": 1.66, "r²SCAN+rVV10": 0.96, "rev-vdW-DF2": 0.79, "r²SCAN+rVV10 with spin–orbit coupling": 0.96}}, {"transition": "(-1/-2)", "from_the_vacuum_eV": {"HSE06": -3.06, "screened hybrid": -3.13, "r²SCAN+rVV10": -3.05, "rev-vdW-DF2": -3.31, "r²SCAN+rVV10 with spin–orbit coupling": -3.05}, "above_the_valence_band_eV": {"HSE06": 3.71, "screened hybrid": 4.2, "r²SCAN+rVV10": 3.44, "rev-vdW-DF2": 3.14, "r²SCAN+rVV10 with spin–orbit coupling": 3.44}, "below_the_conduction_band_eV": {"HSE06": -0.48, "screened hybrid": 0.09, "r²SCAN+rVV10": -0.64, "rev-vdW-DF2": -0.71, "r²SCAN+rVV10 with spin–orbit coupling": -0.64}, "notes_on_the_results": {"caution": ["In HSE06 the perfect sheet's own level for trapped electrons is deeper than this one or within 0.2 eV of it, so in this step the defect holds them little better, if at all."]}}], "agreement_of_the_methods": "HSE06, r²SCAN+rVV10 and rev-vdW-DF2 agree on the sign of the formation energy from the elements, and span 0.49 eV, or 13% of the largest. HSE06, screened hybrid, r²SCAN+rVV10 and rev-vdW-DF2 agree on its charge at mid-gap. From the vacuum, the 4 functionals' (+1/0) levels span 0.11 eV, or 3% of HSE06's gap. From the vacuum, the 4 functionals' (0/-1) levels span 0.16 eV, or 5% of HSE06's gap. From the vacuum, the 4 functionals' (-1/-2) levels span 0.26 eV, or 8% of HSE06's gap.", "states": [{"charge": 1, "method": "HSE06", "net_spin_μB": 0, "structure": "One Sn lies 0.06 Å outwards and 0.51 Å sideways from a site of Ga, with 2 S at 2.53 Å and 1 Ga at 2.66 Å. A site of S is empty, and around it Ga–Ga is 3.78 Å, against 3.60 Å in the perfect sheet. The two sites are 2.33 Å apart.", "Bader_charges_e": ["Sn +0.56"], "one_electron_levels_in_the_gap_eV": {"HSE06": ["0.06: filled, 50% on S, 35% on Ga, 15% on Sn", "2.18: empty, 53% on Ga, 31% on S, 16% on Sn", "2.51: empty, 53% on Ga, 33% on S, 14% on Sn"], "r²SCAN+rVV10 with spin–orbit coupling": ["1.63 (×2): empty", "2.05 (×2): empty"]}, "charge_correction_eV": 0.78, "nearest_atoms": ["Sn 0.00 -0.78 1.21", "S -1.79 -2.24 2.25", "S 1.79 -2.24 2.25", "Ga 1.89 1.82 1.06", "Ga -1.89 1.82 1.06", "Ga 0.00 -1.31 -1.40", "S -1.77 3.80 2.24", "S 1.77 3.80 2.24", "Ga 1.78 -4.37 1.20", "Ga -1.78 -4.37 1.20", "S 3.57 0.79 2.25", "S -3.57 0.79 2.25"]}, {"charge": 0, "method": "HSE06", "net_spin_μB": 1, "structure": "One Sn lies 0.05 Å outwards and 0.76 Å sideways from a site of Ga, with 3 Ga at 2.65 and 2.89 (×2) Å and 2 S at 2.66 Å. A site of S is empty, and around it Ga–Ga is 3.74 Å, against 3.60 Å in the perfect sheet. The two sites are 2.34 Å apart.", "largest_moments_μB": ["Sn 0.18", "Ga 0.16", "Ga 0.16", "Ga 0.06", "Ga 0.06", "S 0.05", "S 0.05"], "Bader_charges_e": ["Sn +0.49"], "one_electron_levels_in_the_gap_eV": {"HSE06": ["0.09: up, filled, 55% on S, 35% on Ga, 10% on Sn", "1.27: up, filled, 50% on Ga, 34% on S, 16% on Sn", "2.74: up, empty, 45% on Ga, 35% on S, 20% on Sn", "0.01: down, filled, 65% on S, 35% on Ga", "0.17: down, filled, 49% on S, 36% on Ga, 15% on Sn", "2.12: down, empty, 51% on Ga, 32% on S, 17% on Sn", "2.90: down, empty, 47% on Ga, 35% on S, 18% on Sn"], "r²SCAN+rVV10 with spin–orbit coupling": ["0.06: filled", "0.11: filled", "1.11: filled", "1.69: empty", "2.31: empty", "2.44: empty"]}, "nearest_atoms": ["Sn 0.00 -0.66 1.22", "S 1.77 -2.33 2.28", "S -1.77 -2.33 2.28", "Ga -1.87 1.54 1.10", "Ga 1.87 1.54 1.10", "Ga 0.00 -1.33 -1.34", "S -1.77 3.62 2.21", "S 1.77 3.62 2.21", "Ga 1.77 -4.44 1.26", "Ga -1.77 -4.44 1.26"]}, {"charge": -1, "method": "HSE06", "net_spin_μB": 0, "structure": "One Sn lies 0.06 Å outwards and 0.98 Å sideways from a site of Ga, with 3 Ga at 2.64 and 2.70 (×2) Å and 2 S at 2.82 and 2.84 Å. A site of S is empty, and around it Ga–Ga is 3.80 Å, against 3.60 Å in the perfect sheet. The two sites are 2.34 Å apart.", "Bader_charges_e": ["Sn +0.41"], "one_electron_levels_in_the_gap_eV": {"HSE06": ["0.08 (×2): filled, 64% on S, 35% on Ga", "0.27: filled, 51% on S, 35% on Ga, 14% on Sn", "1.38: filled, 49% on Ga, 34% on S, 17% on Sn", "2.95: empty, 41% on Ga, 35% on S, 24% on Sn"], "r²SCAN+rVV10 with spin–orbit coupling": ["0.08 (×4): filled", "0.24 (×2): filled", "1.30 (×2): filled", "2.54 (×2): empty"]}, "charge_correction_eV": 0.77, "nearest_atoms": ["Sn 0.00 -0.55 1.27", "S 1.78 -2.45 2.35", "S -1.79 -2.46 2.36", "Ga -1.90 1.36 1.14", "Ga 1.90 1.36 1.14", "Ga 0.00 -1.36 -1.24", "S -1.77 3.50 2.22", "S 1.77 3.50 2.22", "Ga 1.78 -4.51 1.32", "Ga -1.79 -4.52 1.33", "Ga 3.60 -1.54 1.28", "Ga -3.60 -1.54 1.29"]}, {"charge": -2, "method": "HSE06", "net_spin_μB": 1, "structure": "One Sn lies 0.32 Å outwards and 1.12 Å sideways from a site of Ga, with 3 Ga at 2.66 (×2) and 2.70 Å. From it, that site's other neighbours are 2 S at 3.04 Å. A site of S is empty, and around it Ga–Ga is 3.73 Å, against 3.60 Å in the perfect sheet. The two sites are 2.33 Å apart. The sheet bends by 0.2 Å across the cell.", "largest_moments_μB": ["Sn 0.37", "Ga 0.08", "Ga 0.08", "S 0.07", "S 0.07"], "Bader_charges_e": ["Sn +0.29"], "one_electron_levels_in_the_gap_eV": {"HSE06": ["0.04: up, filled, 63% on S, 37% on Ga", "0.14: up, filled, 60% on S, 35% on Ga, 5% on Sn", "0.22: up, filled, 64% on S, 36% on Ga", "0.46: up, filled, 51% on S, 33% on Ga, 15% on Sn", "1.37: up, filled, 48% on Ga, 33% on S, 19% on Sn", "2.15: up, filled, 37% on Ga, 33% on S, 30% on Sn", "0.01: down, filled, 60% on S, 37% on Ga", "0.04: down, filled, 63% on S, 37% on Ga", "0.20: down, filled, 60% on S, 36% on Ga", "0.24: down, filled, 64% on S, 35% on Ga", "0.56: down, filled, 48% on S, 35% on Ga, 17% on Sn", "1.54: down, filled, 48% on Ga, 33% on S, 19% on Sn", "3.03: down, empty, 42% on Ga, 32% on S, 26% on Sn"], "r²SCAN+rVV10 with spin–orbit coupling": ["0.00: filled", "0.04: filled", "0.14: filled", "0.19: filled", "0.23 (×2): filled", "0.44: filled", "0.53: filled", "1.34: filled", "1.47: filled", "2.05: filled", "2.64: empty"]}, "charge_correction_eV": 3.1, "nearest_atoms": ["Sn 0.00 0.05 1.62", "Ga 0.00 -0.81 -0.93", "Ga -1.87 1.89 1.18", "Ga 1.87 1.89 1.18", "S 1.94 -2.12 2.52", "S -1.94 -2.12 2.52", "S -1.79 4.04 2.25", "S 1.79 4.04 2.25", "Ga 1.82 -4.08 1.42", "Ga -1.82 -4.08 1.42", "Ga 3.60 -1.09 1.37", "Ga -3.60 -1.09 1.37"]}], "lowest_neutral_shapes_of_the_search": [{"method": "r²SCAN+rVV10, roughly, in the small cell", "above_the_lowest_eV": 0.0, "net_spin_μB": 1, "structure": "One Sn lies 0.06 Å outwards and 0.75 Å sideways from a site of Ga, with 3 Ga at 2.64, 2.85 and 2.88 Å and 2 S at 2.67 Å. A site of S is empty, and around it Ga–Ga is 3.68 Å, against 3.58 Å in the perfect sheet. The two sites are 2.33 Å apart."}, {"method": "r²SCAN+rVV10, roughly, in the small cell", "above_the_lowest_eV": 0.23, "net_spin_μB": 1, "structure": "One Sn lies 0.14 Å outwards and 0.40 Å sideways from a site of Ga, with 2 S at 2.53 and 2.55 Å and 2 Ga at 2.68 and 3.00 Å. A site of S is empty, and around it Ga–Ga is 2.98 Å, against 3.58 Å in the perfect sheet. The two sites are 2.32 Å apart."}], "run_times": ["r²SCAN+rVV10 single point in our DFT code (48 atoms): 14 s on 4 vCPUs (AMD EPYC).", "r²SCAN+rVV10 rough relaxations of the search, up to eight in turn, in our DFT code, 16 runs (47 atoms): 40 to 1,357 s each on 4 vCPUs (AMD EPYC 9755).", "relaxations with a learned potential, and not DFT (47 atoms): 2 s on one shared H100.", "r²SCAN+rVV10 single point in our DFT code, 6 runs (143 to 144 atoms): 38 to 173 s each on 16 vCPUs (AMD EPYC, AMD EPYC 9755, Intel Xeon 6975P-C).", "r²SCAN+rVV10 relaxation in our DFT code, 8 runs (143 atoms): 110 to 957 s each on 16 vCPUs (AMD EPYC 9755, Intel Xeon 6975P-C, Intel Xeon Platinum 8488C).", "HSE06 single point in our DFT code (144 atoms): 14 s on one H200.", "HSE06 relaxation in our DFT code, 10 runs (143 atoms): 14 to 25 s each on one H100.", "HSE06 search for a lower electronic state in our DFT code, 4 runs (143 atoms): 33 to 50 s each on one H100.", "r²SCAN+rVV10 search for a lower electronic state in our DFT code, 4 runs (143 atoms): 227 to 370 s each on 16 vCPUs (AMD EPYC 9755, Intel Xeon 6975P-C).", "screened hybrid single point in our DFT code (144 atoms): 35 s on one H200.", "screened hybrid single point with a search for a lower electronic state in our DFT code, 4 runs (143 atoms): 47 to 111 s each on one H100.", "rev-vdW-DF2 single point in our DFT code (144 atoms): 43 s on 16 vCPUs (AMD EPYC).", "rev-vdW-DF2 relaxation with a search for a lower electronic state in our DFT code, 4 runs (143 atoms): 126 to 351 s each on 16 vCPUs (AMD EPYC 9755, Intel Xeon 6975P-C).", "r²SCAN+rVV10 spin–orbit single point in our DFT code (144 atoms): 12 s on one H200.", "r²SCAN+rVV10 spin–orbit single point with a search for a lower electronic state in our DFT code, 4 runs (143 atoms): 13 to 34 s each on one H100."]}